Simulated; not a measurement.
{"material": "P2₁3 CoSi(100) on I4/mmm Pt₂Si(100)", "family": "joints between two conductors", "design": {"substrate": "Pt2Si", "film": "CoSi", "fit": 1}, "method": "One abrupt interface between two stoichiometric slabs in vacuum, at 0 K, with the film strained to the substrate. Each crystal was relaxed beforehand in r²SCAN+rVV10 in VASP. The learned potential PET-MAD ranked its faces and endings, and with D3 chose the arrangement, and but for a ferromagnet set the film's thinning and inner displacements and each slab's far face, which DFT holds as they are. r²SCAN+rVV10 in our DFT code (PAW, 480 eV, dipole correction) relaxed up to 6 Å on each side of the interface, and the same atoms of each slab alone, for up to three pairs of endings. The values are those of the pair with the highest work of separation less what its two cuts cost in the potential.", "check_against_measurements": {"summary": "The works were compared with published values for 30 pairs. The 6 pairs of solid elements, whose values rest on estimated surface energies, were 0.27 J/m² off (root mean square), but the 24 of a metal on a carbide, nitride or boride, mostly measured as liquid drops and then raised by 28% (the median by which the solid metals' calculated surface energies exceed their liquids' measured surface tensions), were 1.3 J/m² too high on average, and their differences hardly beat predicting none (1.15 against 1.26 J/m²). The work functions of 41 faces, nearly all of elements, were 0.31 eV off, and 0.11 eV too low on average. Works between other compounds, and the distance, are unchecked. About a fifth of the library was added after this comparison: most of its magnets, ordered alloys and semimetals, every crystal of over 24 atoms, and those with Pr, Nd or a noble gas.", "properties": {"work of separation": {"bar": "missed, with an error in a change of 1.18 J/m², against a bar of 0.45 and 1.44 for predicting no change", "least_change_taken_as_resolved": "1.45 J/m²"}, "contact potential": {"bar": "missed, with an error in a change of 0.41 eV, against a bar of 0.30 and 0.82 for predicting no change", "least_change_taken_as_resolved": "0.45 eV"}}}, "warnings": ["Nothing tests whether the two crystals would react, or whether this interface could be grown. Other faces, endings or oxygen contents can give very different values."], "substrate": {"formula": "Pt2Si", "space_group": "I4/mmm", "lattice_lengths_A": [3.938, 3.938, 5.954], "face": "(100)", "cells_in_the_ending": 1, "outer_planes_before_relaxing": "Pt₂Si, Pt₂Si at 2.0 Å", "bare_work_function_eV": 5.33}, "film": {"formula": "CoSi", "space_group": "P2_13", "lattice_lengths_A": [4.376, 4.376, 4.376], "face": "(100)", "cells_in_the_ending": 1, "outer_planes_before_relaxing": "CoSi, CoSi at 0.9 Å, CoSi at 2.2 Å", "bare_work_function_eV": 4.62}, "fit": "6 cells of CoSi(100) on 5 of Pt₂Si(100), with [012] along [02-1], in 117.2 Å² and 234 atoms; the film is strained by +1.4% and +0.6% in the plane and −0.5% along its normal", "values": {"work_of_separation_J_per_m2": 2.98, "shortest_distance_across_A": 2.22, "contact_potential_eV": -0.71}, "standard_errors": {}, "definitions": {"work_of_separation_J_per_m2": "The energy to part the interface into two relaxed slabs, with the film still strained.", "shortest_distance_across_A": "The shortest distance between an atom of the substrate and one of the film.", "contact_potential_eV": "The film's work function less the substrate's, on the bare faces that join."}, "search": ["the learned potential PET-MAD, with D3's dispersion, relaxed 32 placings, and has a work of separation of 3.21 J/m² for this one", "Pt₂Si ends, before relaxing and in one cell of its face, in Pt₂Si, Pt₂Si at 2.0 Å", "CoSi ends, before relaxing and in one cell of its face, in CoSi, CoSi at 0.9 Å, CoSi at 2.2 Å"], "other_endings": [], "bonding": "shortest distance across 2.22 Å (Co–Si, the film's atom first); contacts within 1.17 times their covalent radii and 0.7 Å of both atoms' shortest: Co–Si 5.1 per nm² at 2.22–2.66 Å, Si–Pt 11.1 per nm² at 2.31–2.74 Å, Co–Pt 13.6 per nm² at 2.36–3.00 Å, Si–Si 1.7 per nm² at 2.44–2.60 Å", "structure": {"cell_A": [[-7.876, 5.954, 0.0], [-3.938, -11.909, 0.0], [0.0, 0.0, 38.4]], "symbols": "Pt Pt Si Pt Pt Si Pt Pt Si Pt Pt Si Pt Pt Si Pt Pt Si Pt Pt Si Pt Pt Si Pt Pt Si Pt Pt Si Pt Pt Si Pt Pt Si Pt Pt Si Pt Pt Si Pt Pt Si Pt Pt Si Pt Pt Si Pt Pt Si Pt Pt Si Pt Pt Si Pt Pt Si Pt Pt Si Pt Pt Si Pt Pt Si Pt Pt Si Pt Pt Si Pt Pt Si Pt Pt Si Pt Pt Si Pt Pt Si Co Si Si Co Co Si Si Co Co Si Si Co Co Si Si Co Co Si Si Co Co Si Si Co Co Si Si Co Co Si Si Co Co Si Si Co Co Si Si Co Co Si Si Co Co Si Si Co Co Si Si Co Co Si Si Co Co Si Si Co Co Si Si Co Co Si Si Co Co Si Si Co Co Si Si Co Co Si Si Co Co Si Si Co Co Si Si Co Co Si Si Co Co Si Si Co Co Si Si Co Co Si Si Co Co Si Si Co Co Si Si Co Co Si Si Co Co Si Si Co Co Si Si Co Co Si Si Co Co Si Si Co Co Si Si Co Co Si Si Co Co Si Si Co", "substrate_atoms": 90, "positions_from_the_learned_potential_A": [[-7.88, -4.38, 7.62], [-7.88, -1.58, 7.62], [-5.91, -2.98, 7.55], [-5.91, -1.47, 9.56], [-5.91, -4.48, 9.56], [-7.88, -5.95, 9.44], [-7.88, -4.47, 11.5], [-7.88, -1.48, 11.5], [-5.91, -2.98, 11.49], [-5.92, -1.45, 13.46], [-5.89, -4.45, 13.45], [-7.84, -5.96, 13.46], [-7.82, -4.44, 15.39], [-7.95, -1.49, 15.46], [-5.9, -2.91, 15.42], [-6.0, -1.29, 17.33], [-6.01, -4.03, 17.52], [-7.8, -5.82, 17.54], [-7.88, 1.57, 7.62], [-7.88, 4.38, 7.62], [-5.91, 2.98, 7.55], [-9.85, -7.43, 9.56], [-5.91, 1.47, 9.56], [-7.88, 0.0, 9.44], [-7.88, 1.48, 11.5], [-7.88, 4.47, 11.5], [-5.91, 2.98, 11.49], [-9.83, -7.44, 13.47], [-5.9, 1.52, 13.51], [-7.89, -0.01, 13.46], [-7.99, 1.4, 15.39], [-7.9, 4.25, 15.35], [-5.83, 3.03, 15.47], [-5.94, 4.28, 17.6], [-5.98, 1.38, 17.16], [-8.18, -0.08, 17.52], [-3.94, -4.38, 7.62], [-3.94, -1.58, 7.62], [-1.97, -2.98, 7.55], [-1.97, -1.47, 9.56], [-1.97, -4.48, 9.56], [-3.94, -5.95, 9.44], [-3.94, -4.47, 11.5], [-3.94, -1.48, 11.5], [-1.97, -2.98, 11.49], [-1.99, -1.47, 13.44], [-2.02, -4.5, 13.44], [-3.95, -5.97, 13.46], [-4.0, -4.51, 15.5], [-3.94, -1.45, 15.38], [-2.07, -3.01, 15.37], [-2.0, -1.42, 17.37], [-1.97, -4.13, 17.5], [-3.3, -6.1, 17.23], [-3.94, 1.57, 7.62], [-7.88, -7.53, 7.62], [-5.91, -8.93, 7.55], [-5.91, -7.43, 9.56], [-1.97, 1.47, 9.56], [-3.94, 0.0, 9.44], [-3.94, 1.48, 11.5], [-7.88, -7.43, 11.5], [-5.91, -8.93, 11.49], [-5.91, -7.48, 13.51], [-5.9, -10.37, 13.45], [-3.92, 0.06, 13.47], [-3.82, 1.61, 15.44], [-7.88, -7.33, 15.51], [-5.9, -8.76, 15.78], [-5.66, -6.71, 17.12], [-2.0, 1.49, 17.67], [-3.99, 0.04, 17.31], [-3.94, -10.34, 7.62], [-3.94, -7.53, 7.62], [-9.85, -2.98, 7.55], [-9.85, -1.47, 9.56], [-9.85, -4.48, 9.56], [-3.94, -11.91, 9.44], [-3.94, -10.43, 11.5], [-3.94, -7.43, 11.5], [-9.84, -2.98, 11.49], [-9.81, -1.52, 13.42], [-9.85, -4.52, 13.46], [-0.03, -0.0, 13.5], [-4.03, -10.3, 15.39], [-3.8, -7.49, 15.35], [-9.81, -3.06, 15.4], [-9.83, -2.1, 17.65], [-9.88, -4.79, 17.23], [-0.07, -0.08, 17.0], [-7.9, -6.38, 30.79], [-10.24, -6.66, 30.85], [-8.83, -4.37, 30.22], [-5.31, 3.32, 30.0], [-9.45, -6.15, 28.72], [-7.11, 3.95, 28.73], [-8.46, -8.21, 27.92], [-0.15, -0.05, 27.85], [-7.87, -6.42, 26.6], [-10.18, -6.6, 26.56], [-8.84, -4.36, 25.75], [-5.34, 3.35, 25.71], [-9.42, -6.15, 24.44], [-7.11, 3.96, 24.39], [-8.46, -8.21, 23.6], [-0.14, -0.05, 23.54], [-7.87, -6.42, 22.31], [-10.19, -6.61, 22.23], [-8.83, -4.39, 21.41], [-5.32, 3.38, 21.44], [-9.42, -6.19, 20.16], [-7.08, 3.99, 19.95], [-8.34, -8.23, 19.29], [-0.13, 0.03, 19.22], [-5.93, -0.42, 30.79], [-8.27, -0.71, 30.85], [-6.86, 1.58, 30.22], [-7.28, -2.63, 30.0], [-7.48, -0.2, 28.72], [-9.08, -2.0, 28.73], [-6.49, -2.25, 27.92], [-2.12, -6.01, 27.85], [-5.9, -0.47, 26.6], [-8.22, -0.65, 26.56], [-6.87, 1.6, 25.75], [-7.31, -2.61, 25.71], [-7.45, -0.2, 24.44], [-9.07, -2.0, 24.39], [-6.49, -2.26, 23.58], [-2.1, -6.0, 23.53], [-5.91, -0.49, 22.28], [-8.21, -0.64, 22.18], [-6.87, 1.57, 21.46], [-7.31, -2.62, 21.36], [-7.42, -0.22, 20.02], [-9.03, -2.01, 19.99], [-6.46, -2.4, 19.3], [-2.14, -6.03, 19.25], [-7.9, 3.55, 30.79], [-2.37, -2.69, 30.85], [-0.96, -0.4, 30.22], [-9.25, 1.34, 30.0], [-1.57, -2.18, 28.72], [-3.17, -3.99, 28.73], [-8.46, 1.72, 27.92], [-4.09, -2.04, 27.85], [-7.87, 3.5, 26.6], [-2.31, -2.63, 26.56], [-0.96, -0.39, 25.75], [-9.27, 1.36, 25.71], [-1.54, -2.18, 24.44], [-3.17, -3.98, 24.39], [-8.47, 1.71, 23.58], [-4.09, -2.04, 23.53], [-7.88, 3.49, 22.3], [-2.32, -2.65, 22.21], [-0.94, -0.41, 21.43], [-9.28, 1.38, 21.35], [-1.52, -2.18, 20.12], [-3.14, -3.99, 19.81], [-8.3, 1.85, 19.31], [-4.1, -1.89, 19.18], [-5.93, -10.35, 30.79], [-4.33, 1.28, 30.85], [-6.86, -8.34, 30.22], [-3.34, -0.65, 30.0], [-3.54, 1.79, 28.72], [-5.14, -0.02, 28.73], [-2.55, -0.27, 27.92], [-6.06, 1.93, 27.85], [-5.9, -10.39, 26.6], [-4.28, 1.34, 26.56], [-6.87, -8.33, 25.75], [-3.37, -0.62, 25.71], [-3.51, 1.79, 24.44], [-5.14, -0.01, 24.39], [-2.55, -0.28, 23.59], [-6.06, 1.93, 23.55], [-5.88, -10.42, 22.3], [-4.28, 1.34, 22.24], [-6.86, -8.36, 21.46], [-3.38, -0.62, 21.42], [-3.49, 1.75, 20.17], [-5.12, 0.01, 20.02], [-2.5, -0.22, 19.42], [-6.03, 2.03, 19.45], [-9.87, -2.41, 30.79], [-4.33, -8.65, 30.85], [-2.93, -6.36, 30.22], [-11.22, -4.62, 30.0], [-3.54, -8.14, 28.72], [-5.14, -9.94, 28.73], [-10.43, -4.24, 27.92], [-6.06, -7.99, 27.85], [-9.84, -2.45, 26.6], [-4.28, -8.59, 26.56], [-2.93, -6.34, 25.75], [-11.24, -4.59, 25.71], [-3.51, -8.14, 24.44], [-5.14, -9.94, 24.39], [-10.43, -4.24, 23.59], [-6.05, -7.99, 23.55], [-9.81, -2.47, 22.29], [-4.27, -8.58, 22.24], [-2.92, -6.33, 21.41], [-11.26, -4.58, 21.41], [-3.49, -8.13, 20.17], [-5.08, -9.89, 19.98], [-10.39, -4.11, 19.39], [-6.1, -8.02, 19.34], [-3.96, -4.39, 30.79], [-6.3, -4.68, 30.85], [-4.89, -2.39, 30.22], [-5.31, -6.6, 30.0], [-5.51, -4.17, 28.72], [-7.11, -5.97, 28.73], [-4.52, -6.22, 27.92], [-8.02, -4.02, 27.85], [-3.93, -4.44, 26.6], [-6.25, -4.62, 26.56], [-4.9, -2.37, 25.75], [-5.34, -6.58, 25.71], [-5.48, -4.17, 24.44], [-7.11, -5.97, 24.39], [-4.51, -6.23, 23.6], [-8.02, -4.02, 23.53], [-3.92, -4.45, 22.3], [-6.23, -4.62, 22.24], [-4.87, -2.38, 21.37], [-5.33, -6.58, 21.43], [-5.42, -4.22, 20.15], [-7.11, -6.05, 20.08], [-4.57, -6.24, 19.29], [-8.04, -4.15, 19.22]], "relaxed_positions_A": [[-7.88, -4.38, 7.62], [-7.88, -1.58, 7.62], [-5.91, -2.98, 7.55], [-5.91, -1.47, 9.56], [-5.91, -4.48, 9.56], [-7.88, -5.95, 9.44], [-7.88, -4.47, 11.5], [-7.88, -1.48, 11.5], [-5.91, -2.98, 11.49], [-5.92, -1.46, 13.46], [-5.89, -4.46, 13.46], [-7.85, -5.97, 13.47], [-7.83, -4.45, 15.42], [-7.95, -1.46, 15.46], [-5.92, -2.91, 15.42], [-6.01, -1.27, 17.35], [-5.98, -4.03, 17.53], [-7.78, -5.8, 17.57], [-7.88, 1.57, 7.62], [-7.88, 4.38, 7.62], [-5.91, 2.98, 7.55], [-9.85, -7.43, 9.56], [-5.91, 1.47, 9.56], [-7.88, 0.0, 9.44], [-7.88, 1.48, 11.5], [-7.88, 4.47, 11.5], [-5.91, 2.98, 11.49], [-9.83, -7.44, 13.47], [-5.89, 1.53, 13.5], [-7.88, 0.01, 13.47], [-7.96, 1.43, 15.41], [-7.9, 4.29, 15.36], [-5.84, 3.03, 15.47], [-5.96, 4.3, 17.62], [-5.97, 1.42, 17.2], [-8.19, -0.08, 17.53], [-3.94, -4.38, 7.62], [-3.94, -1.58, 7.62], [-1.97, -2.98, 7.55], [-1.97, -1.47, 9.56], [-1.97, -4.48, 9.56], [-3.94, -5.95, 9.44], [-3.94, -4.47, 11.5], [-3.94, -1.48, 11.5], [-1.97, -2.98, 11.49], [-1.99, -1.48, 13.45], [-2.02, -4.49, 13.45], [-3.96, -5.96, 13.47], [-4.0, -4.49, 15.5], [-3.94, -1.45, 15.42], [-2.06, -3.01, 15.38], [-1.99, -1.44, 17.42], [-1.97, -4.13, 17.52], [-3.3, -6.1, 17.24], [-3.94, 1.57, 7.62], [-7.88, -7.53, 7.62], [-5.91, -8.93, 7.55], [-5.91, -7.43, 9.56], [-1.97, 1.47, 9.56], [-3.94, 0.0, 9.44], [-3.94, 1.48, 11.5], [-7.88, -7.43, 11.5], [-5.91, -8.93, 11.49], [-5.91, -7.49, 13.52], [-5.91, -10.38, 13.46], [-3.93, 0.04, 13.47], [-3.84, 1.57, 15.45], [-7.89, -7.32, 15.53], [-5.92, -8.77, 15.78], [-5.66, -6.73, 17.14], [-1.99, 1.47, 17.67], [-3.98, 0.04, 17.35], [-3.94, -10.34, 7.62], [-3.94, -7.53, 7.62], [-9.85, -2.98, 7.55], [-9.85, -1.47, 9.56], [-9.85, -4.48, 9.56], [-3.94, -11.91, 9.44], [-3.94, -10.43, 11.5], [-3.94, -7.43, 11.5], [-9.84, -2.98, 11.49], [-9.81, -1.5, 13.43], [-9.85, -4.5, 13.47], [-0.03, -0.0, 13.48], [-4.03, -10.31, 15.4], [-3.8, -7.48, 15.36], [-9.8, -3.05, 15.4], [-9.78, -2.09, 17.65], [-9.88, -4.79, 17.27], [-0.09, -0.07, 17.03], [-7.89, -6.4, 30.84], [-10.24, -6.68, 30.91], [-8.83, -4.39, 30.27], [-5.31, 3.3, 30.05], [-9.44, -6.17, 28.77], [-7.11, 3.93, 28.78], [-8.45, -8.22, 27.98], [-0.15, -0.07, 27.9], [-7.86, -6.44, 26.65], [-10.18, -6.62, 26.61], [-8.84, -4.38, 25.81], [-5.33, 3.33, 25.76], [-9.42, -6.17, 24.49], [-7.1, 3.94, 24.44], [-8.46, -8.23, 23.65], [-0.14, -0.06, 23.6], [-7.87, -6.44, 22.33], [-10.19, -6.62, 22.27], [-8.82, -4.39, 21.45], [-5.31, 3.36, 21.46], [-9.41, -6.19, 20.18], [-7.09, 3.99, 20.0], [-8.34, -8.21, 19.31], [-0.11, 0.03, 19.25], [-5.93, -0.44, 30.84], [-8.27, -0.72, 30.91], [-6.86, 1.56, 30.27], [-7.28, -2.65, 30.05], [-7.48, -0.21, 28.77], [-9.08, -2.02, 28.78], [-6.48, -2.27, 27.98], [-2.11, -6.03, 27.9], [-5.89, -0.49, 26.65], [-8.21, -0.67, 26.61], [-6.87, 1.58, 25.81], [-7.3, -2.62, 25.76], [-7.45, -0.22, 24.49], [-9.07, -2.02, 24.44], [-6.49, -2.28, 23.63], [-2.1, -6.01, 23.57], [-5.91, -0.49, 22.31], [-8.21, -0.65, 22.22], [-6.87, 1.56, 21.5], [-7.29, -2.64, 21.39], [-7.42, -0.22, 20.02], [-9.03, -2.01, 20.02], [-6.44, -2.39, 19.32], [-2.13, -6.03, 19.25], [-7.89, 3.53, 30.84], [-2.36, -2.71, 30.91], [-0.95, -0.42, 30.27], [-9.25, 1.32, 30.05], [-1.57, -2.2, 28.77], [-3.17, -4.01, 28.78], [-8.45, 1.7, 27.98], [-4.08, -2.06, 27.9], [-7.86, 3.48, 26.65], [-2.31, -2.65, 26.61], [-0.96, -0.41, 25.81], [-9.27, 1.35, 25.76], [-1.54, -2.2, 24.49], [-3.16, -4.0, 24.44], [-8.46, 1.7, 23.63], [-4.09, -2.05, 23.58], [-7.86, 3.49, 22.32], [-2.31, -2.66, 22.25], [-0.93, -0.42, 21.48], [-9.28, 1.36, 21.38], [-1.52, -2.18, 20.15], [-3.14, -3.99, 19.84], [-8.31, 1.86, 19.35], [-4.1, -1.88, 19.2], [-5.93, -10.37, 30.84], [-4.33, 1.26, 30.91], [-6.86, -8.36, 30.27], [-3.34, -0.66, 30.05], [-3.54, 1.77, 28.77], [-5.14, -0.04, 28.78], [-2.55, -0.29, 27.98], [-6.05, 1.91, 27.9], [-5.89, -10.41, 26.65], [-4.28, 1.32, 26.61], [-6.87, -8.35, 25.81], [-3.36, -0.64, 25.76], [-3.51, 1.77, 24.49], [-5.13, -0.03, 24.44], [-2.55, -0.29, 23.64], [-6.06, 1.92, 23.59], [-5.88, -10.42, 22.32], [-4.28, 1.33, 22.28], [-6.84, -8.36, 21.49], [-3.35, -0.64, 21.46], [-3.5, 1.76, 20.19], [-5.12, 0.01, 20.07], [-2.49, -0.21, 19.46], [-6.02, 2.03, 19.48], [-9.86, -2.43, 30.84], [-4.33, -8.66, 30.91], [-2.92, -6.38, 30.27], [-11.22, -4.63, 30.05], [-3.54, -8.15, 28.77], [-5.14, -9.96, 28.78], [-10.42, -4.25, 27.98], [-6.05, -8.01, 27.9], [-9.83, -2.47, 26.65], [-4.28, -8.61, 26.61], [-2.93, -6.36, 25.81], [-11.24, -4.61, 25.76], [-3.51, -8.16, 24.49], [-5.13, -9.96, 24.44], [-10.42, -4.25, 23.64], [-6.05, -8.0, 23.6], [-9.81, -2.47, 22.31], [-4.27, -8.6, 22.28], [-2.91, -6.34, 21.45], [-11.24, -4.6, 21.44], [-3.49, -8.13, 20.19], [-5.09, -9.89, 20.01], [-10.39, -4.1, 19.42], [-6.09, -8.03, 19.35], [-3.96, -4.41, 30.84], [-6.3, -4.69, 30.91], [-4.89, -2.41, 30.27], [-5.31, -6.62, 30.05], [-5.51, -4.18, 28.77], [-7.11, -5.99, 28.78], [-4.52, -6.24, 27.98], [-8.02, -4.04, 27.9], [-3.93, -4.46, 26.65], [-6.24, -4.64, 26.61], [-4.9, -2.39, 25.81], [-5.33, -6.59, 25.76], [-5.48, -4.19, 24.49], [-7.1, -5.99, 24.44], [-4.51, -6.24, 23.64], [-8.02, -4.03, 23.58], [-3.91, -4.45, 22.32], [-6.23, -4.64, 22.28], [-4.87, -2.38, 21.42], [-5.32, -6.59, 21.45], [-5.41, -4.22, 20.17], [-7.11, -6.06, 20.11], [-4.57, -6.24, 19.31], [-8.03, -4.14, 19.25]], "largest_force_eV_per_A": 0.02}, "run_times": ["structure search with the learned potential PET-MAD and D3 (234 atoms): 337 s on 16 vCPUs (AMD EPYC).", "r²SCAN+rVV10 relaxation of a slab in our DFT code, 3 runs (90 to 234 atoms): 84 to 859 s each on 16 vCPUs (AMD EPYC).", "r²SCAN+rVV10 single point of a slab in our DFT code (234 atoms): 490 s on 60 vCPUs (AMD EPYC).", "r²SCAN+rVV10 single point of a slab in our DFT code, 2 runs (90 to 144 atoms): 109 to 255 s each on 16 vCPUs (AMD EPYC, Intel Xeon)."]}